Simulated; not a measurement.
{"formula": "Zr2RuPdSb2", "space_group": "I-42d", "property": "Seebeck coefficient against doping and temperature", "of": {"carriers": "electrons"}, "method": {"name": "Boltzmann equation at a constant relaxation time, on r²SCAN's bands with spin–orbit coupling", "program": "The DFT code and BoltzTraP2 26.3.1", "known_error": "In our tests on 18 doped crystals with gaps under 1 eV in r²SCAN, it missed 76 measured coefficients by 24 μV/K in the median, and nine in ten by under 100."}, "notes": ["BoltzTraP2 interpolated the bands from 172 k-points that symmetry leaves distinct, and misses further points near the edges by about 1 meV.", "In an intermetallic compound of a transition metal, HSE06 can make the gap far too wide.", "Each mass is that of one parabolic band with as many electrons and the same conductivity or Seebeck coefficient. Those are of the electrons alone, and count the undoped crystal's own among them.", "The values without an axis are for grains of all orientations side by side.", "While one sign of carrier conducts, the coefficient depends on how the relaxation time changes with energy, and not on its length. The second set of values has scattering in proportion to the density of states, which in doped crystals missed measurements by more, nearly always falling short, and sometimes had the wrong sign.", "The highest power factor is sought among the dopings of 10¹⁷ to 10²¹ per cm³ that give the coefficient the carriers' own sign, and leave the Fermi level within 0.5 eV of the gap.", "Doping only moves the Fermi level in the static crystal's bands, which is crude at 10²¹ per cm³. Phonon drag and polarons are left out, and whether the crystal can be so doped or so heated isn't calculated."], "caution": "Some of these results are doubtful; see the notes after them.", "values": {"net_doping_per_cm3": [1e+18, 1e+19, 1e+20, 1e+21], "seebeck_coefficient_microvolt_per_K": {"300 K": [-529, -332, -152, -43], "600 K": [-623, -426, -234, -83], "900 K": [-331, -471, -286, -117]}, "seebeck_coefficient_with_scattering_by_density_of_states_microvolt_per_K": {"300 K": [-475, -280, -110, -17], "600 K": [-567, -370, -181, -42], "900 K": [-462, -418, -228, -66]}, "seebeck_coefficient_by_axis_microvolt_per_K": {"a": {"300 K": [-531, -335, -154, -45], "600 K": [-625, -428, -237, -86], "900 K": [-353, -475, -290, -120]}, "c": {"300 K": [-521, -325, -146, -34], "600 K": [-613, -416, -225, -70], "900 K": [-253, -456, -274, -105]}}, "conductivity_over_relaxation_time_1e18_per_ohm_m_s": {"300 K": [0.032, 0.32, 3.1, 25], "600 K": [0.029, 0.29, 2.9, 24], "900 K": [0.053, 0.27, 2.6, 23]}, "conductivity_over_relaxation_time_by_axis_1e18_per_ohm_m_s": {"a": {"300 K": [0.037, 0.37, 3.6, 30], "600 K": [0.034, 0.34, 3.4, 30], "900 K": [0.062, 0.32, 3.2, 28]}, "c": {"300 K": [0.022, 0.22, 2.0, 15], "600 K": [0.019, 0.19, 1.8, 14], "900 K": [0.035, 0.17, 1.6, 13]}}, "undoped_seebeck_coefficient_microvolt_per_K": {"600 K": -30, "900 K": -55}, "undoped_seebeck_coefficient_with_scattering_by_density_of_states_microvolt_per_K": {"600 K": -322, "900 K": -338}, "undoped_seebeck_coefficient_by_axis_microvolt_per_K": {"a": {"600 K": -79, "900 K": -85}, "c": {"600 K": 115, "900 K": 46}}, "undoped_conductivity_over_relaxation_time_1e18_per_ohm_m_s": {"600 K": 0.0011, "900 K": 0.043}, "undoped_conductivity_over_relaxation_time_by_axis_1e18_per_ohm_m_s": {"a": {"600 K": 0.0012, "900 K": 0.05}, "c": {"600 K": 0.0008, "900 K": 0.03}}, "undoped_carriers_of_each_sign_per_cm3": {"600 K": 2e+16, "900 K": 9.3e+17}, "fermi_level_above_the_conduction_band_bottom_eV": {"300 K": [-0.09, -0.03, 0.05, 0.24], "600 K": [-0.25, -0.13, 0.01, 0.23], "900 K": [-0.39, -0.24, -0.05, 0.21]}, "conductivity_mass_in_electron_masses": {"300 K": [0.88, 0.88, 0.92, 1.1], "600 K": [0.96, 0.96, 0.99, 1.2], "900 K": [1.0, 1.0, 1.1, 1.2]}, "seebeck_mass_in_electron_masses": {"300 K": [1.3, 1.3, 1.3, 1.4], "600 K": [1.4, 1.4, 1.4, 1.4], "900 K": [1.4, 1.4, 1.4, 1.5]}, "highest_power_factor_over_relaxation_time_1e10_W_per_m_K2_s": {"300 K": 7.2, "600 K": 19, "900 K": 33}, "doping_at_that_power_factor_per_cm3": {"300 K": 1e+20, "600 K": 4e+20, "900 K": 6e+20}, "seebeck_coefficient_at_that_power_factor_microvolt_per_K": {"300 K": -130, "600 K": -139, "900 K": -146}, "gap_of_these_bands_eV": 0.93}, "structure": {"cell": {"a": 6.336, "c": 12.638}, "sites": [["Zr", "8d", 0.2443, 0.25, 0.125], ["Ru", "4a", 0, 0, 0], ["Pd", "4b", 0, 0, 0.5], ["Sb", "8d", 0.7559, 0.25, 0.125]], "relaxed_in": "r²SCAN", "starting_structure": "a calculated one from the Open Quantum Materials Database"}, "ground_state": {"method": "r²SCAN", "program": "dft", "energy_above_hull_meV_per_atom": 0, "magnetic_order": "none"}, "notes_on_the_results": {"notes": ["The undoped crystal's own electrons and holes change the coefficient by 10 μV/K or more up to 10¹⁸ per cm³ at 900 K, and the second set's often at heavier doping and lower temperature too. Those values hang on the gap, and on giving electrons and holes the same relaxation time. HSE06 gives these bands a gap of 1.14 eV.", "The bands have a gap of 0.93 eV, against a gap of 0.97 eV without spin–orbit coupling.", "Within 0.3 eV of their bottom, the conduction bands have minima at a point near k = (0, 0, 0.75) (2 valleys) and at the zone-boundary point k = (0, 0, 1) (one valley, in one spin–orbit branch, 0.05 eV higher). Here k is in the reciprocal axes of the conventional cell. Valleys with a barrier of under 15 meV between them count as one. Where the coupling parts the spins, a valley that is named for a point may lie beside it.", "The undoped values hang on the gap, and the coefficient above all on the assumption that electrons and holes have the same relaxation time. At 600 K they hold only for a perfect crystal, since a real one's defects can outnumber so few carriers. At 300 K the gap is too wide for the sums to give them.", "The remaining notes are on the crystal's structure and ground state.", "Without spin–orbit coupling, a narrow gap in r²SCAN of a compound of Sb, Te, Hg or Tl can be too wide as well as too narrow."]}, "run_times": {"this_property": ["r²SCAN+SOC single point with band energies, 3 runs (12 atoms, 75 k-points): from 25 s (bands at 20 k-points) to 61 s (bands at 91 k-points) on 16 vCPUs, summing to 2.2 min.", "BoltzTraP2, band interpolation and Boltzmann transport (12 atoms, 30 bands, 172 irreducible k-points): 8 s on 4 vCPUs (AMD EPYC).", "BoltzTraP2, band interpolation and search for valleys (12 atoms, 30 bands, 172 irreducible k-points): 2 s on 4 vCPUs (AMD EPYC).", "Together these used 36 vCPU-minutes."]}}